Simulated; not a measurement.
{"fragment": "SiI4", "formula": "SiI4", "face": "Cu(111)", "about": "Part of a network of reactions for the thermal atomic layer deposition of Cu on itself. The slab was cut from the crystal at rev-vdW-DF2's lattice (a = 3.608 Å), and is 6.2 Å thick, with its lowest 50% of atoms held. In rev-vdW-DF2's tests of this slab with Cl, CO and an adatom, a finer k-mesh than the energies' moved an energy of adsorption by up to 0.02 eV (1.4%), a wider cell (where the site was the same) by 0.03 eV (2.2%), and more held layers by 0.04 eV (3.0%), where the percentages are of those energies' mean size.", "method": "Plane-wave PAW DFT. rev-vdW-DF2 made the structures and vibrations, from starts that learned potentials proposed, and r²SCAN+rVV10, optB88-vdW and RPBE are single points on those structures. optB88-vdW is close kin to rev-vdW-DF2, so their agreement shows little, and RPBE has no dispersion, so it binds large fragments too weakly. A star marks what is adsorbed. Each fragment is alone in its cell on a clean face, where a film that grows is crowded and rough. Energies are electronic, with no zero-point energy unless they say so. The slab is Cu64, with its lowest 32 atoms held, in a cell of 0.90 nm² by 25 Å, with a dipole correction. Its k-mesh is 2×2 shifted for structures and 4×4 shifted for energies, which are extrapolated from a Gaussian smearing of 0.2 eV. Each energy had a search for lower electronic states. rev-vdW-DF2's also tested for a magnet, and the other methods have spin only where it found one. Free molecules and solids were relaxed in rev-vdW-DF2 too, in cells and meshes of their own, and each method has one cutoff for them and the slab. Atoms count as bonded within 1.22 times the sum of their covalent radii plus 0.1 Å, and hollows of different stacking aren't told apart. Wavenumbers are with the slab held still, so by the reduced mass the stretch of a bond to one of its atoms is too low, by up to about half where that atom is much the lighter.", "search": "The learned potential PET-MAD relaxed 112 starts, which were made by bringing the free molecule down onto the face, so a form that lies behind a barrier isn't among them. Another learned potential relaxed 144 more starts. DFT relaxed 4 of the proposed structures.", "known_errors": ["Against 9 binding energies of H, O and small molecules on Ru, Rh and Ir, derived from measurements, the mean absolute error was 0.33 eV (29% of the mean size) in rev-vdW-DF2, 0.49 (43%) in r²SCAN+rVV10, 0.33 (29%) in optB88-vdW and 0.29 (25%) in RPBE. In rev-vdW-DF2, all of them were too strong. RPBE's error is mostly that of NH₃ and two alkanes, which it binds too weakly or not at all. In rev-vdW-DF2, 7 differences between them of over 0.2 eV (0.61 on average) were 25% off, and 100% had the right sign. So rev-vdW-DF2 missed our pass mark (0.2 eV and 25%, with differences under 50% off and 85% right in sign). Trends between faces are barely tested. No measured case had a halogen, a precursor or a large ligand, or was on Mo or a compound.", "A random 75 early fragments were searched again, about three times as hard and from another seed. In rev-vdW-DF2 that found a state over 0.1 eV lower (3% of a mean formation energy) in 6 of them, by at most 0.8 eV. The larger ones among them had had about 50 to 65 starts on PET-MAD, where later ones have 112."], "first_starts_that_became_something_else_on_PET-MAD": {"SiI* + 3 I*": 104, "SiI3* + I*": 7, "SiI2* + 2 I*": 1}, "outcome": "No minimum was found in which it stays whole. In rev-vdW-DF2 the lowest of its starts relaxed to SiI* + 3 I*.", "run_times": ["a search for a fragment's poses with the learned potential PET-MAD (69 atoms): 526 s on 16 vCPUs (Intel Xeon).", "relaxations with a learned potential, and not DFT (69 atoms): 31 s on one shared H100.", "rev-vdW-DF2 relaxation of a slab, 5 runs (64 to 69 atoms): 33 to 705 s each on 16 vCPUs (AMD EPYC, Intel Xeon).", "rev-vdW-DF2 single point on a slab, with a search for lower electronic states, 2 runs (64 atoms): 22 to 346 s each on 16 vCPUs (AMD EPYC).", "r²SCAN+rVV10 single point on a slab, with a search for lower electronic states (64 atoms): 210 s on 16 vCPUs (AMD EPYC).", "optB88-vdW single point on a slab, with a search for lower electronic states (64 atoms): 73 s on 16 vCPUs (Intel Xeon).", "RPBE single point on a slab, with a search for lower electronic states (64 atoms): 50 s on 16 vCPUs (AMD EPYC)."]}